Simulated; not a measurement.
{"formula": "ZrV2O7", "space_group": "Pa-3", "property": "spin–orbit splittings at the band edges", "method": {"name": "r²SCAN with spin–orbit coupling", "program": "dft", "known_error": "In our tests on 11 semiconductors with no atom heavier than tellurium, r²SCAN's split-off energies were typically 5% under the measured ones (in Carrier and Wei, arXiv:cond-mat/0403409), while its gaps are usually too narrow, and its spin splittings have had only one test against measurement (Sakano et al., arXiv:1205.3005)."}, "notes": ["The bands, and so the gap, were made self-consistent with spin–orbit coupling, with no atom moved.", "The crystal has an inversion, which with time reversal keeps every level twofold, so no band's spins are split.", "Coordinates of k are in the reciprocal axes of the conventional cell.", "The remaining notes are on the crystal's structure and ground state.", "In our tests on thirteen oxides of pentavalent V, the gap in r²SCAN was from 13% narrower than the measured one to 30% wider, and more often wider."], "values": {"r²SCAN_gap_without_the_coupling_eV": 2.98, "r²SCAN_gap_with_the_coupling_eV": 2.98, "valence_top_at": "near k = (0.29, 0, 0)", "conduction_bottom_at": "Γ", "valence_spin_splitting_meV": 0, "valence_spin_splitting_coefficient_α_eV_Å": 0, "conduction_split_off_energy_eV": 0.001, "conduction_spin_splitting_meV": 0, "conduction_spin_splitting_coefficient_α_eV_Å": 0}, "measured": ["Measured: optical gap 2.05 eV (ceramic, 298 K, UV-vis absorption)."], "structure": {"cell": {"a": 8.914}, "sites": [["Zr", "4a", 0, 0, 0], ["V", "8c", 0.3858, 0.3858, 0.3858], ["O", "4b", 0.5, 0.5, 0.5], ["O", "24d", 0.0635, 0.7051, 0.4082]], "relaxed_in": "r²SCAN", "starting_structure": "a calculated one from the Materials Project"}, "ground_state": {"method": "r²SCAN", "program": "dft", "energy_above_hull_meV_per_atom": 0, "magnetic_order": "none"}, "notes_on_the_results": {"notes": ["Without the coupling, the conduction edge at Γ is a threefold level. The coupling splits it by under 3.0 meV.", "Without the coupling, the valence edge isn't a threefold level that lies clear of the other bands, so it gets no split-off energy."]}, "run_times": {"this_property": ["r²SCAN+SOC single point with band energies (40 atoms, 3×3×3 k-mesh, with a search for the band edges): 16 min on 16 vCPUs (AMD EPYC)."]}}